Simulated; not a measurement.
{"formula": "C17H18O2", "space_group": "P2_1", "property": "orbital make-up of the electronic states", "method": {"name": "r²SCAN+rVV10, with Löwdin's projections of the states", "program": "our DFT code", "known_error": "In our tests on 61 crystals, our DFT code and VASP agreed within 0.05 eV on a centre and 1 point on a share nine times in ten, but another choice of orbitals often changes a share by 10 to 60% of itself, and typically moves a centre by 0.1 eV, or by 0.3 for an early metal's d and 0.7 for a metal's p."}, "notes": ["Our DFT code projects the states on free atoms' orbitals, made orthogonal by Löwdin's method, and our own script averages over energy, so counts and shares are approximate.", "A shell's centre is the mean energy of the middle 80% of its filled states, over all its element's atoms, and its marks are the means around their 10% and 90% points. Its count includes its share of the bonds, so a formally empty shell has one too.", "What a shell has below the lowest energy that is counted, as in the 2s bands of N, O and F, is left out, so its count can be short.", "Energies are from the valence-band top, and states are counted down to −12 eV. A shell may have gaps between its marks, so its centre is a mean and needn't be a level. Weight in a distant band can pull a mark far out, and the centre too.", "The shares of the highest filled and the lowest empty state are means over any states that are degenerate with them. Those within 0.3 eV can differ, since a flatter band nearby can outweigh that state.", "The rest of the states lies in shells that aren't named, such as most elements' outer s, or in no orbital, as between the atoms.", "The remaining notes are on the crystal's structure and ground state.", "In a crystal of molecules, the gap in r²SCAN+rVV10 was typically 35 to 45% narrower than by G₀W₀ in our tests."], "values": {"filled_shells": {"C 2p": {"electrons_per_atom": 2.8, "centre_eV": -4.47, "lower_mark_eV": -8.9, "upper_mark_eV": -1.0}, "H 1s": {"electrons_per_atom": 0.7, "centre_eV": -4.97, "lower_mark_eV": -9.4, "upper_mark_eV": -2.0}, "O 2p": {"electrons_per_atom": 4.6, "centre_eV": -3.24, "lower_mark_eV": -6.4, "upper_mark_eV": -0.1}}, "shares_within_0.3_eV_of_the_valence_band_top_percent": {"O 2p": 57, "C 2p": 33, "H 1s": 7, "the rest": 3}, "shares_within_0.3_eV_of_the_conduction_band_bottom_percent": {"C 2p": 72, "O 2p": 20, "H 1s": 5, "the rest": 4}, "shares_of_the_highest_filled_state_percent": {"O 2p": 59, "C 2p": 33, "H 1s": 4, "the rest": 4}, "shares_of_the_lowest_empty_state_percent": {"C 2p": 71, "O 2p": 19, "H 1s": 5, "the rest": 5}}, "structure": {"cell": {"a": 6.34, "b": 10.14, "c": 10.609, "beta": 103.83}, "sites": [["C", "2a", -0.0049, 0, 0.1301], ["C", "2a", 0.0034, 0.0309, 0.2657], ["C", "2a", 0.1656, 0.1018, 0.3392], ["C", "2a", 0.1775, 0.0531, 0.0758], ["C", "2a", 0.2274, 0.671, 0.3012], ["C", "2a", 0.2589, 0.9475, 0.6281], ["C", "2a", 0.2897, 0.6897, 0.4348], ["C", "2a", 0.281, 0.178, 0.1436], ["C", "2a", 0.3544, 0.7205, 0.2219], ["C", "2a", 0.3559, 0.8235, 0.6925], ["C", "2a", 0.3505, 0.1547, 0.2904], ["C", "2a", 0.3946, 0.3085, 0.5893], ["C", "2a", 0.4248, 0.8474, 0.8398], ["C", "2a", 0.4521, 0.2798, 0.3631], ["C", "2a", 0.4552, 0.2886, 0.723], ["C", "2a", 0.4786, 0.7596, 0.4914], ["C", "2a", 0.4711, 0.2238, 0.0905], ["H", "2a", 0.127, 0.4928, 0.6946], ["H", "2a", 0.0797, 0.6167, 0.2603], ["H", "2a", 0.1163, 0.0681, 0.9714], ["H", "2a", 0.1585, 0.2569, 0.1266], ["H", "2a", 0.1639, 0.1209, 0.4396], ["H", "2a", 0.188, 0.6485, 0.4937], ["H", "2a", 0.2293, 0.7478, 0.6744], ["H", "2a", 0.2462, 0.3617, 0.5456], ["H", "2a", 0.2811, 0.8753, 0.8738], ["H", "2a", 0.3057, 0.7051, 0.1177], ["H", "2a", 0.3015, 0.9752, 0.0883], ["H", "2a", 0.3282, 0.3578, 0.3437], ["H", "2a", 0.378, 1.0235, 0.6145], ["H", "2a", 0.3542, 0.3267, 0.7843], ["H", "2a", 0.4088, 0.6441, 0.8983], ["H", "2a", 0.4133, 0.2441, -0.0131], ["H", "2a", 0.4597, 0.4294, 0.1385], ["H", "2a", 0.478, 0.078, 0.3089], ["O", "2a", 0.0654, 0.969, 0.5946], ["O", "2a", 0.152, 0.4334, 0.936]], "relaxed_in": "r²SCAN+rVV10", "starting_structure": "a measured one from the Crystallography Open Database"}, "ground_state": {"method": "r²SCAN+rVV10", "program": "our DFT code", "energy_above_hull_meV_per_atom": 165, "magnetic_order": "none"}, "notes_on_the_results": {"notes": ["The remaining notes are on the crystal's structure and ground state.", "Its volume ends 6% smaller and its cell's b ends 8% shorter than in the measured structure from which it began. The calculation leaves out thermal and zero-point expansion."]}, "run_times": {"this_property": ["Our DFT code, r²SCAN+rVV10 single point with density of states (74 atoms, 36 k-points, 324-point k-mesh for the density of states): 3.8 min on 16 vCPUs (AMD EPYC)."]}}